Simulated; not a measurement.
{"material": "Zn(0001) on HfO₂(−111) (baddeleyite structure)", "family": "metal films on oxides and halides", "design": {"metal": "Zn(0001)", "substrate": "HfO2(-111)"}, "interface": "Zn(0001) on HfO₂(−111) (baddeleyite structure)", "metal_structure": "hcp", "model": "A clean film on a clean face, at 0 K. It is strained to a common cell with at least six of its atoms to a layer, and never to a smaller one or a multiple of that, even where the two lattices match, so it usually meets the face at many different sites. The work of adhesion is the work to part them, or twice the metal's surface energy if that is less. The contact angle follows from it by the Young–Dupré equation.", "method": "r²SCAN+rVV10 with PAW at 450 eV, in the DFT code. The learned potential PET-MAD searched for the face's reconstruction and the film's placing, and DFT relaxed the lowest that it found, with the ceramic's lower half held and the film's outer layers rigid. There is no dipole correction. Each material's crystal and surface energy, and an insulator's band edges, were calculated once beforehand, and aren't among this design's timed runs.", "check_against_measurements": {"summary": "The work of adhesion was compared with published wetting, mostly read at second hand (Harding 1970, Ogino 1973, Li 1992, Gladkikh 2015, and others). Nearly all is of liquid drops, whose works were divided by 0.78, the median ratio of the liquids' measured tensions to the calculated surface energies. On 46 pairs, changes were 0.73 J/m² off, against 0.84 for predicting none, but changes of substrate alone were no better than predicting none, and Fe, Co and Ni on silica came out about 1 J/m² too low. So the least change is supported only for a change of metal. A single contact angle, fitted to all pairs, does better, at 0.60. Pairs that reacted in the laboratory were left out, though some are allowed here, such as Ti on MgO. The angle was not scored, and the height and the barrier are unchecked. Three pairs that were found later, on Y₂O₃ and BaTiO₃, were missed by 0.4 to 0.6 J/m², and leave those figures nearly as they are. Only 16 of the listed crystals were compared, so the rest are unchecked, as are films of Sb, Bi and compounds.", "properties": {"work of adhesion": {"bar": "missed, with an error in a change of 0.73 J/m² where at most 0.45 was allowed, and 73% of signs right where 80% were needed", "least_change_taken_as_resolved": "0.8 J/m²"}}, "failed": {"a work of adhesion's change between two substrates": "an error in a change of 0.68 J/m², against a bar of 0.45 and 0.60 for predicting no change"}}, "work_of_adhesion_J_per_m2": 0.65, "work_to_part_J_per_m2": 0.65, "work_to_part_before_sides_relax_J_per_m2": 0.82, "work_to_part_by_PET_MAD_J_per_m2": 0.4, "given_back_as_sides_relax_J_per_m2": {"film": 0.08, "ceramic": 0.09}, "contact_angle_degrees": 82, "metal_surface_energy_J_per_m2": 0.58, "ceramic_surface_energy_mean_of_both_faces_J_per_m2": 1.49, "first_layer_above_highest_ceramic_atom_angstrom": 2.25, "first_layer_to_nearest_ceramic_atom": {"Zn–O": {"least_angstrom": 2.03, "mean_angstrom": 3.0, "film_atoms": 15, "film_atoms_near_the_least": 3, "near_means_within_angstrom": 0.35}, "Zn–Hf": {"least_angstrom": 3.16, "mean_angstrom": 3.67, "film_atoms": 15, "film_atoms_near_the_least": 5, "near_means_within_angstrom": 0.35}}, "in_the_top_angstrom_of_a_cell_of_the_bare_face": "4 O and 1 Hf", "area_angstrom2": 87.3, "film_principal_strains": [0.0436, -0.06], "angle_as_laid_between_film_shortest_in_plane_bond_and_face_shortest_repeat_degrees": 0.0, "k_mesh": [4, 2, 1], "electron_barrier_with_HSE06_edges_eV": 1.64, "ceramic_HSE06_gap_on_its_mesh_eV": 5.71, "barrier_range_over_the_middle_atoms_eV": 0.89, "barrier_definition": "The bulk's HSE06 conduction edge, lined up on the electrostatic potential at the slab's middle atoms, less the slab's r²SCAN+rVV10 Fermi level. The range is the span of those atoms' line-ups. That span is between single sites of a thin, relaxed slab, and isn't the mean's error. In 173 test designs the innermost atoms alone moved the mean by at most about 0.25 eV.", "bulk_HSE06_and_r2SCAN_edges_seconds_on_16_CPUs": 60, "crystals": ["HfO₂ is indexed in P21/c, with a = 5.092 Å, b = 5.184 Å, c = 5.259 Å, β = 99.3°, as DFT relaxed it."], "structure_relaxed_by_PET_MAD": {"cell_angstrom": [[-3.48, 6.513, 0.0], [-9.924, -6.513, 0.0], [0.0, 0.0, 29.578]], "elements": ["O", "O", "O", "O", "O", "O", "Hf", "Hf", "O", "O", "Hf", "Hf", "Hf", "Hf", "O", "O", "Hf", "Hf", "O", "O", "O", "O", "O", "O", "O", "O", "O", "O", "O", "O", "Hf", "Hf", "O", "O", "Hf", "Hf", "Hf", "Hf", "O", "O", "Hf", "Hf", "O", "O", "O", "O", "O", "O", "O", "O", "O", "O", "O", "O", "Hf", "Hf", "O", "O", "Hf", "Hf", "Hf", "Hf", "O", "O", "Hf", "Hf", "O", "O", "O", "O", "O", "O", "Zn", "Zn", "Zn", "Zn", "Zn", "Zn", "Zn", "Zn", "Zn", "Zn", "Zn", "Zn", "Zn", "Zn", "Zn", "Zn", "Zn", "Zn", "Zn", "Zn", "Zn", "Zn", "Zn", "Zn", "Zn", "Zn", "Zn", "Zn", "Zn", "Zn", "Zn", "Zn", "Zn", "Zn", "Zn", "Zn", "Zn", "Zn", "Zn", "Zn", "Zn", "Zn", "Zn", "Zn", "Zn", "Zn", "Zn", "Zn", "Zn", "Zn", "Zn", "Zn", "Zn", "Zn", "Zn", "Zn", "Zn", "Zn", "Zn", "Zn"], "positions_angstrom": [[-4.999, 1.59, 5.5], [-8.221, -4.924, 5.5], [-2.051, 2.442, 5.941], [-8.753, 2.442, 5.941], [-3.516, 5.781, 6.031], [-6.738, -0.733, 6.031], [-9.978, -5.011, 6.378], [-6.756, 1.502, 6.378], [-9.831, -2.896, 6.38], [-6.609, 3.618, 6.38], [-11.821, -2.125, 6.647], [-5.119, -2.125, 6.647], [-8.52, -1.416, 6.925], [-5.298, 5.097, 6.925], [-10.458, -0.54, 6.684], [-3.756, -0.54, 6.684], [-3.646, 1.513, 6.936], [-10.348, 1.513, 6.936], [-3.848, 3.661, 7.434], [-7.07, -2.853, 7.434], [-1.65, 0.548, 7.64], [-8.352, 0.548, 7.64], [-5.585, 1.445, 7.983], [-8.807, -5.068, 7.983], [-11.586, -2.422, 8.615], [-4.884, -2.422, 8.615], [-8.805, -1.725, 8.985], [-5.583, 4.788, 8.985], [-3.37, 1.727, 9.221], [-10.072, 1.727, 9.221], [-3.614, 3.913, 9.527], [-6.836, -2.6, 9.527], [-3.41, 5.942, 9.63], [-6.632, -0.571, 9.63], [-1.874, 0.314, 9.787], [-8.576, 0.314, 9.787], [-5.344, 0.984, 9.957], [-8.566, -5.53, 9.957], [-10.498, -4.624, 10.119], [-7.282, 1.887, 10.126], [-10.321, -2.604, 10.217], [-7.101, 3.916, 10.22], [-10.525, -0.426, 10.556], [-3.82, -0.425, 10.56], [-5.108, 3.024, 10.792], [-8.323, -3.488, 10.792], [-2.333, 3.735, 11.159], [-5.552, -2.768, 11.159], [-8.331, -0.097, 11.817], [-1.63, -0.047, 11.819], [-5.557, 0.75, 12.134], [-8.785, -5.76, 12.14], [-10.066, -2.349, 12.34], [-6.836, 4.182, 12.347], [-10.315, -0.182, 12.727], [-3.604, -0.179, 12.75], [-3.471, 1.854, 13.129], [-10.154, 1.853, 13.073], [-5.398, 2.734, 12.836], [-8.591, -3.761, 12.839], [-2.101, 3.435, 13.124], [-5.303, -3.075, 13.124], [-4.085, 4.233, 13.359], [-7.312, -2.282, 13.396], [-7.135, -0.178, 13.401], [-0.405, -0.208, 13.404], [-10.388, -4.464, 13.779], [-7.199, 2.026, 13.702], [-11.845, -1.126, 13.803], [-5.161, -1.112, 13.802], [-8.987, -0.298, 14.287], [-2.243, -0.309, 14.269], [-1.977, -0.239, 16.218], [-2.936, 1.986, 16.903], [-4.494, -0.17, 16.971], [-6.048, -2.371, 16.82], [-4.17, 4.185, 16.902], [-5.627, 2.013, 16.86], [-7.127, -0.18, 17.04], [-8.781, -2.407, 16.973], [-10.228, -4.46, 15.964], [-6.835, 4.158, 17.034], [-8.338, 1.994, 16.921], [-9.625, -0.138, 16.136], [-11.411, -2.385, 16.703], [-11.037, 1.866, 16.884], [-12.748, -0.128, 16.71], [-1.619, 1.322, 19.153], [-2.763, 3.522, 19.261], [-4.307, 1.324, 19.343], [-5.87, -0.869, 19.363], [-3.95, 5.677, 19.331], [-5.466, 3.498, 19.333], [-7.026, 1.316, 19.295], [-8.565, -0.86, 19.344], [-10.096, -2.992, 19.38], [-3.155, -0.847, 19.327], [-8.224, 3.464, 19.355], [-9.736, 1.298, 19.401], [-11.102, -0.77, 18.64], [-7.435, -3.063, 19.212], [-12.414, 1.292, 19.248], [-1.72, -0.112, 21.708], [-2.88, 2.06, 21.708], [-4.4, -0.112, 21.708], [-5.921, -2.283, 21.708], [-4.04, 4.23, 21.708], [-5.56, 2.06, 21.708], [-7.081, -0.112, 21.708], [-8.602, -2.283, 21.708], [-10.123, -4.454, 21.708], [-6.72, 4.23, 21.708], [-8.241, 2.06, 21.708], [-9.762, -0.112, 21.708], [-11.283, -2.283, 21.708], [-10.922, 2.06, 21.708], [-12.443, -0.112, 21.708], [-1.599, 1.336, 24.078], [-2.759, 3.507, 24.078], [-4.28, 1.336, 24.078], [-5.801, -0.835, 24.078], [-3.919, 5.678, 24.078], [-5.44, 3.507, 24.078], [-6.961, 1.336, 24.078], [-8.482, -0.835, 24.078], [-10.003, -3.006, 24.078], [-3.12, -0.835, 24.078], [-8.121, 3.507, 24.078], [-9.642, 1.336, 24.078], [-11.163, -0.835, 24.078], [-7.322, -3.006, 24.078], [-12.323, 1.336, 24.078]]}, "structure_relaxed_by_DFT": {"cell_angstrom": [[-3.48, 6.513, 0.0], [-9.924, -6.513, 0.0], [0.0, 0.0, 29.578]], "elements": ["O", "O", "O", "O", "O", "O", "Hf", "Hf", "O", "O", "Hf", "Hf", "Hf", "Hf", "O", "O", "Hf", "Hf", "O", "O", "O", "O", "O", "O", "O", "O", "O", "O", "O", "O", "Hf", "Hf", "O", "O", "Hf", "Hf", "Hf", "Hf", "O", "O", "Hf", "Hf", "O", "O", "O", "O", "O", "O", "O", "O", "O", "O", "O", "O", "Hf", "Hf", "O", "O", "Hf", "Hf", "Hf", "Hf", "O", "O", "Hf", "Hf", "O", "O", "O", "O", "O", "O", "Zn", "Zn", "Zn", "Zn", "Zn", "Zn", "Zn", "Zn", "Zn", "Zn", "Zn", "Zn", "Zn", "Zn", "Zn", "Zn", "Zn", "Zn", "Zn", "Zn", "Zn", "Zn", "Zn", "Zn", "Zn", "Zn", "Zn", "Zn", "Zn", "Zn", "Zn", "Zn", "Zn", "Zn", "Zn", "Zn", "Zn", "Zn", "Zn", "Zn", "Zn", "Zn", "Zn", "Zn", "Zn", "Zn", "Zn", "Zn", "Zn", "Zn", "Zn", "Zn", "Zn", "Zn", "Zn", "Zn", "Zn", "Zn", "Zn", "Zn"], "positions_angstrom": [[-4.999, 1.59, 5.5], [-8.221, -4.924, 5.5], [-2.051, 2.442, 5.941], [-8.753, 2.442, 5.941], [-3.516, 5.781, 6.031], [-6.738, -0.733, 6.031], [-9.978, -5.011, 6.378], [-6.756, 1.502, 6.378], [-9.831, -2.896, 6.38], [-6.609, 3.618, 6.38], [-11.821, -2.125, 6.647], [-5.119, -2.125, 6.647], [-8.52, -1.416, 6.925], [-5.298, 5.097, 6.925], [-10.458, -0.54, 6.684], [-3.756, -0.54, 6.684], [-3.646, 1.513, 6.936], [-10.348, 1.513, 6.936], [-3.848, 3.661, 7.434], [-7.07, -2.853, 7.434], [-1.65, 0.548, 7.64], [-8.352, 0.548, 7.64], [-5.585, 1.445, 7.983], [-8.807, -5.068, 7.983], [-11.586, -2.422, 8.615], [-4.884, -2.422, 8.615], [-8.805, -1.725, 8.985], [-5.583, 4.788, 8.985], [-3.37, 1.727, 9.221], [-10.072, 1.727, 9.221], [-3.614, 3.913, 9.527], [-6.836, -2.6, 9.527], [-3.41, 5.942, 9.63], [-6.632, -0.571, 9.63], [-1.874, 0.314, 9.787], [-8.576, 0.314, 9.787], [-5.344, 0.984, 9.957], [-8.566, -5.53, 9.957], [-10.508, -4.625, 10.09], [-7.289, 1.887, 10.094], [-10.322, -2.61, 10.227], [-7.104, 3.909, 10.234], [-10.537, -0.431, 10.518], [-3.834, -0.429, 10.526], [-5.118, 3.023, 10.774], [-8.334, -3.49, 10.77], [-2.335, 3.732, 11.131], [-5.553, -2.775, 11.133], [-8.332, -0.133, 11.771], [-1.628, -0.118, 11.762], [-5.579, 0.751, 12.103], [-8.807, -5.755, 12.101], [-10.075, -2.371, 12.318], [-6.847, 4.159, 12.332], [-10.317, -0.194, 12.703], [-3.603, -0.194, 12.732], [-3.467, 1.844, 13.012], [-10.164, 1.847, 12.979], [-5.408, 2.721, 12.849], [-8.604, -3.771, 12.847], [-2.112, 3.418, 13.117], [-5.321, -3.089, 13.126], [-4.093, 4.216, 13.328], [-7.316, -2.285, 13.33], [-7.141, -0.189, 13.394], [-0.409, -0.22, 13.365], [-10.442, -4.495, 13.692], [-7.252, 2.0, 13.631], [-11.863, -1.13, 13.728], [-5.168, -1.11, 13.746], [-9.018, -0.319, 14.217], [-2.252, -0.301, 14.204], [-1.834, -0.156, 16.185], [-2.9, 2.029, 16.596], [-4.454, -0.149, 16.643], [-5.978, -2.33, 16.512], [-4.086, 4.208, 16.581], [-5.585, 2.03, 16.507], [-7.109, -0.152, 16.727], [-8.667, -2.397, 16.62], [-10.195, -4.478, 15.915], [-6.769, 4.185, 16.643], [-8.259, 2.032, 16.454], [-9.724, -0.164, 16.12], [-11.3, -2.333, 16.611], [-10.949, 1.967, 16.466], [-12.512, -0.131, 16.464], [-1.637, 1.338, 18.956], [-2.81, 3.508, 18.95], [-4.333, 1.332, 18.974], [-5.851, -0.852, 18.992], [-3.965, 5.686, 18.943], [-5.487, 3.504, 18.989], [-7.029, 1.329, 18.961], [-8.586, -0.852, 18.888], [-10.073, -3.016, 18.975], [-3.142, -0.826, 18.963], [-8.191, 3.487, 18.983], [-9.719, 1.313, 18.93], [-11.237, -0.824, 18.905], [-7.395, -3.032, 18.94], [-12.398, 1.335, 18.906], [-1.766, -0.123, 21.314], [-2.926, 2.048, 21.314], [-4.447, -0.123, 21.314], [-5.967, -2.294, 21.314], [-4.086, 4.219, 21.314], [-5.607, 2.048, 21.314], [-7.127, -0.123, 21.314], [-8.648, -2.294, 21.314], [-10.169, -4.465, 21.314], [-6.767, 4.219, 21.314], [-8.287, 2.048, 21.314], [-9.808, -0.123, 21.314], [-11.329, -2.294, 21.314], [-10.968, 2.048, 21.314], [-12.489, -0.123, 21.314], [-1.645, 1.325, 23.684], [-2.806, 3.496, 23.684], [-4.326, 1.325, 23.684], [-5.847, -0.846, 23.684], [-3.966, 5.667, 23.684], [-5.486, 3.496, 23.684], [-7.007, 1.325, 23.684], [-8.528, -0.846, 23.684], [-10.049, -3.018, 23.684], [-3.166, -0.846, 23.684], [-8.167, 3.496, 23.684], [-9.688, 1.325, 23.684], [-11.209, -0.846, 23.684], [-7.368, -3.018, 23.684], [-12.369, 1.325, 23.684]]}, "run_times": ["search of a film's placings with PET-MAD (132 atoms): 97 s on 16 vCPUs (Intel Xeon).", "r²SCAN+rVV10 relaxation of a slab, 5 runs (60 to 132 atoms): 37 to 759 s each on 16 vCPUs (AMD EPYC).", "r²SCAN+rVV10 levels of a slab (132 atoms): 123 s on 16 vCPUs (AMD EPYC)."]}